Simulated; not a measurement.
{"formula": "Mo3(PO4)4", "space_group": "P2_1/c", "property": "magnetic ground state among collinear orders", "method": {"name": "r²SCAN+U (U = 2.7 eV on Mo)", "program": "dft", "known_error": "On oxides and halides with a U in our tests, it told rightly whether a magnet has a net moment or is an antiferromagnet in 158 of 184, missed measured ordered moments by 0.3 μB on average, and gave an order to 10 of 11 that really have none. Its competing phases and elements may have used any of our builds. Put on one zero, their energies agreed within 0.13 meV per atom in nine of ten, but about one magnetic run in fifty ended in another state."}, "notes": ["The moments are spins alone, and a site's is that within a sphere whose radius is about 0.4 of its atom's shortest bond. That holds only a third to three quarters of a 4d or 5d ion's spin.", "A label such as Mo1 counts that element's sites, in the structure's order.", "The gap in r²SCAN+U may be too narrow, but a U on Mo or W can also open a gap in a crystal that is really a metal."], "caution": "Some of these results are doubtful; see the notes after them.", "values": {"magnetic_order": "ferromagnetic", "kind_of_order_is_decided_in_this_method": true, "net_moment_μB_per_formula_unit": 6.0, "magnetisation_T": 0.23, "site_moments_μB": {"Mo1": 1.14, "Mo2": 1.06}, "list_of_orders": [{"order": "parallel spins", "energy_meV_per_magnetic_atom": 0}, {"order": "spins opposed in half of the Mo1–Mo2 pairs at 4.16 Å, none of the Mo2–Mo2 pairs at 5.49 Å and none at 5.62 Å", "energy_meV_per_magnetic_atom": 0.9}, {"order": "spins opposed in half of the Mo1–Mo2 pairs at 4.16 Å, none of the Mo2–Mo2 pairs at 5.49 Å and all at 5.62 Å", "energy_meV_per_magnetic_atom": 0.9}, {"order": "spins opposed in all of the Mo1–Mo2 pairs at 4.16 Å, none of the Mo2–Mo2 pairs at 5.49 Å and none at 5.62 Å", "energy_meV_per_magnetic_atom": 1.7}]}, "structure": {"cell": {"a": 8.603, "b": 5.097, "c": 15.588, "beta": 117.56}, "sites": [["Mo", "2a", 0, 0, 0], ["Mo", "4e", 0.3117, 0.0509, 0.2977], ["P", "4e", 0.0367, 0.507, 0.1498], ["P", "4e", 0.4311, 0.0241, 0.1173], ["O", "4e", 0.0121, 0.6646, 0.9395], ["O", "4e", 0.0759, 0.7063, 0.633], ["O", "4e", 0.122, -0.0011, 0.3297], ["O", "4e", 0.1987, 0.0986, 0.7353], ["O", "4e", 0.2501, 0.0656, 0.0312], ["O", "4e", 0.4156, 0.0053, 0.2116], ["O", "4e", 0.4431, 0.7336, 0.3787], ["O", "4e", 0.5004, 0.75, 0.6043]], "relaxed_in": "r²SCAN+U (U = 2.7 eV on Mo)", "starting_structure": "a calculated one from the Alexandria database"}, "ground_state": {"method": "r²SCAN+U", "program": "dft", "energy_above_hull_meV_per_atom": 52}, "notes_on_the_results": {"notes": ["By their coarse meshes of k-points, the list's energies can be several meV off.", "Learned potentials relaxed some other structures of this formula and put them higher, and DFT didn't calculate them, so one may still be lower.", "This is the lowest state found from 21 collinear starts. The list's distances and energies, per Mo, are from rougher runs with fewer k-points, on the structure relaxed from parallel spins. With the full k-points, and relaxed only where that promised a gain, the best other state of short period (spins opposed in none of the Mo1–Mo2 pairs at 4.16 Å, all of Mo2–Mo2 at 5.49 Å and all at 5.62 Å) lies 1.6 meV per Mo higher. An order that turns over less often, as with two layers up and two down, or unevenly, as with one spin in four, lies closer to parallel spins, at +0.9 meV per Mo with the full k-points, but isn't counted as the best other state. The list leaves out further states, from +1.6 up.", "The electrons with a U may settle in several states, and this is the lowest that a search found in this cell."]}}